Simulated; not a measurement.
{"formula": "RaYb2Mn2O7", "space_group": "I4/mmm", "property": "altermagnetism and spin splitting", "method": {"name": "r²SCAN+U (U = 1.7 eV on Mn)", "program": "dft", "known_error": "Its classing of a given order agreed with a second analysis for all 137 antiferromagnets in our tests, so it is as sure as the calculated order and structure."}, "notes": ["The values leave out spin–orbit coupling.", "The remaining notes are on the crystal's structure and ground state.", "Nearly all the compounds of Ra from which the hull is built are copies of like elements' compounds, so a missing competing phase is likelier than usual.", "r²SCAN binds trivalent Yb too weakly, by about 0.6 eV for each Yb atom beyond its usual error, and divalent YbCl₂ by 0.4, in our tests against measurement. It also puts Yb's filled 4f levels too high, which narrows the gap of a compound of divalent Yb or closes it.", "r²SCAN+U can choose the wrong magnetic order, or give one to a crystal that really has none."], "caution": "The crystal's structure or ground state is in some doubt; see the notes after the results.", "values": {"is_altermagnet": false, "largest_spin_moment_within_a_sphere_μB": 3.3}, "structure": {"cell": {"a": 3.916, "c": 19.546}, "sites": [["Ra", "2a", 0, 0, 0], ["Yb", "4e", 0, 0, 0.1832], ["Mn", "4e", 0, 0, 0.394], ["O", "2b", 0, 0, 0.5], ["O", "4e", 0, 0, 0.2931], ["O", "8g", 0, 0.5, 0.1132]], "relaxed_in": "r²SCAN+U (U = 1.7 eV on Mn)", "starting_structure": "a guess, made by putting other elements into another crystal's structure, with its cell estimated from like compounds, by learned potentials and a fit to DFT's volumes"}, "ground_state": {"method": "r²SCAN+U", "program": "dft", "energy_above_hull_meV_per_atom": 87, "magnetic_order": "antiferromagnetic"}, "notes_on_the_results": {"notes": ["In the calculated order, Mn spins are parallel out to 5.70 Å, and opposed in all of the Mn–Mn pairs at 6.27 Å and in none at 6.92 Å. In the calculated order, Yb spins are opposed in all of the Yb–Yb pairs at 3.81 Å and in none at 3.92 Å. The real crystal's pattern can be another.", "It isn't an altermagnet, since a translation takes one spin's atoms to the other's, which makes the two spins' bands the same at every k-point. None of the orders that were searched is one.", "The remaining notes are on the crystal's structure and ground state.", "The crystal comes out as a metal with its U, which suits insulators: a U favours moments, and an order of charges or orbitals that would open a gap can be missed."]}}